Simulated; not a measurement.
{"formula": "InCr2Se4", "space_group": "Fd-3m", "property": "plasma frequency and Fermi velocity", "method": {"name": "r²SCAN", "program": "The DFT code and BoltzTraP2 26.3.1", "known_error": "In our tests on 28 metals, its plasma frequencies missed the measured ones by 13% in the median and were mostly too high, most of all in the magnets Fe and FeSn, at 1.7 and 2.6 times the measured."}, "notes": ["BoltzTraP2 interpolated the bands from 35 irreducible k-points. The sums over the Fermi surface are at 300 K, without spin–orbit coupling. The plasma frequency is Drude's, unscreened. All electrons are taken to have one mean free path λ, which isn't calculated. Correlations that make electrons heavier are left out.", "These are the figures of the magnetic order that is given, and can change much with that order.", "The remaining notes are on the crystal's structure and ground state.", "Without a U, r²SCAN can turn an insulating sulfide or selenide with moments into a metal, as r²SCAN did GaV₄S₈ in our tests, though most such metals had no gap in HSE06 either.", "r²SCAN can give a metal moments that are too large, or that the real one lacks, and can choose the wrong order."], "structure": {"origin_choice": 2, "cell": {"a": 10.925}, "sites": [["In", "8a", 0.125, 0.125, 0.125], ["Cr", "16d", 0.5, 0.5, 0.5], ["Se", "32e", 0.2641, 0.2641, 0.2641]], "relaxed_in": "r²SCAN", "starting_structure": "a calculated one from the Open Quantum Materials Database"}, "values": {"plasma_frequency_eV": 2.15, "rms_fermi_velocity_1e5_m_per_s": 3.67, "resistivity_times_mean_free_path_1e-16_ohm_m2": 41.3, "spin_polarisation_of_current_percent": 41}, "ground_state": {"method": "r²SCAN", "program": "dft", "energy_above_hull_meV_per_atom": 12, "magnetic_order": "ferromagnetic"}, "notes_on_the_results": {"notes": ["The mean plasma frequency is 1.80 eV for the majority spin and 1.16 eV for the minority spin, which add in squares. In these sums the two spins have 0.27 and 0.04 states per eV and atom, with root-mean-square velocities of 3.28 and 5.83 × 10⁵ m/s. With one relaxation time, the current's spin polarisation is 41%, in favour of the majority spin."]}, "run_times": {"this_property": ["r²SCAN single point with band energies, 3 runs (14 atoms, 7×7×7 k-mesh, spin-polarised): from 14 s (bands at 16 k-points) to 56 s (bands at 320 k-points) on 16 vCPUs (AMD EPYC), summing to 84 s.", "BoltzTraP2, band interpolation and Boltzmann transport, 2 runs (14 atoms, 8 bands): 4 s (16 irreducible k-points) and 4 s (35 irreducible k-points) on 4 vCPUs (Intel Xeon).", "Together these used 23 vCPU-minutes."]}}